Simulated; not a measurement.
{"formula": "BaAu", "space_group": "Pm-3m", "property": "Mössbauer parameters", "of": {"nucleus": "197Au"}, "method": {"name": "r²SCAN", "program": "dft", "known_error": "In our tests on ten salts, and no alloy, its splittings missed the measured ones by 0.4 mm/s on average, and by as much where they were small."}, "notes": ["The parameters are for atoms at rest. They are calculated with harder PAW data than usual. Velocities are for the γ ray of 77.3 keV.", "The line was fitted to shifts from −1.47 to +2.45 mm/s, so one outside that range may be further off.", "The values leave out spin–orbit coupling."], "values": {"sites": {"Au": {"isomer_shift_mm_per_s": null, "quadrupole_splitting_mm_per_s": 0}}}, "structure": {"cell": {"a": 3.989}, "sites": [["Ba", "1a", 0, 0, 0], ["Au", "1b", 0.5, 0.5, 0.5]], "relaxed_in": "r²SCAN", "starting_structure": "a calculated one from the Alexandria database"}, "ground_state": {"method": "r²SCAN", "program": "dft", "energy_above_hull_meV_per_atom": 27, "magnetic_order": "none"}, "notes_on_the_results": {"notes": ["At Au the isomer shift comes out as +7.39 mm/s.", "By Löwdin's projections, Au's d orbitals hold 9.72 electrons. These counts move charge from anions to cations, so they compare only between sites with like neighbours, and to about 0.03 electron.", "The isomer shift is against a source in Pt, from the density at the nucleus by a straight line that is fitted to the measured shifts of 12 sites. It misses those by nearly a fifth of their range, so the shift isn't given as a value.", "The remaining notes are on the crystal's structure and ground state.", "The crystal lies 27 meV per atom above another structure of this formula, a measured one (COD 1510584) in space group Pnma."]}, "run_times": {"this_property": ["r²SCAN single point with electric field gradients, 2 runs (2 atoms, 800 eV cutoff): 27 s (6,912 k-points) and 50 s (16,384 k-points) on 4 vCPUs (Intel Xeon).", "r²SCAN single point (2 atoms, 3,456 k-points): 9 s on 4 vCPUs (Intel Xeon).", "Together these used 5.7 vCPU-minutes."]}}